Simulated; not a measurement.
{"formula": "PmOI", "space_group": "P4/nmm", "property": "refractive index and optical absorption", "method": {"name": "r²SCAN+rVV10 by independent particles, moved to HSE06's gap, without excitons, local fields, phonons or spin–orbit coupling", "program": "our DFT code", "known_error": "We have no test with 4f electrons held in the core, and in our tests on 54 other crystals with direct gaps over 1.2 eV, it missed the refractive index measured below the gap by 3% on average."}, "notes": ["The remaining notes are on the crystal's structure and ground state.", "Pm is calculated as trivalent, with its 4f electrons held in the core, so their moment and levels are left out. Its PAW file is pslibrary's, regenerated with an added f projector that was set by agreement with VASP.", "The gap in r²SCAN+rVV10 is usually too narrow, but the 4f levels that are left out, above all Pr's and Tb's, can really lie inside a wide gap, and make the real one narrower still.", "With spin–orbit coupling a gap in r²SCAN+rVV10 is usually too narrow, so it needn't be nearer the real one than the gap without.", "The ground state's values with spin–orbit coupling are our DFT code's without it, plus the changes that VASP finds in r²SCAN, since our DFT code can't add it with our PAW files that hold 4f electrons in the core."], "caution": "Some of these results are doubtful; see the notes after them.", "structure": {"origin_choice": 2, "cell": {"a": 4.034, "c": 9.208}, "sites": [["Pm", "2c", 0.25, 0.25, 0.1249], ["O", "2a", 0.75, 0.25, 0], ["I", "2c", 0.25, 0.25, 0.6712]], "relaxed_in": "r²SCAN+rVV10", "starting_structure": "a calculated one from the Alexandria database"}, "values": {"refractive_index_at_long_wavelengths": 2.13, "electronic_permittivity": 4.53, "refractive_index_at_589_nm": 2.19, "refractive_index_at_589_nm_by_polarisation": {"across c": 2.23, "along c": 2.11}, "birefringence_at_long_wavelengths": 0.109, "birefringence_at_589_nm": 0.121, "abbe_number": 26, "onset_of_direct_absorption_at_1_per_μm_eV": 5.23, "onset_above_band_gap_eV": 0.59, "onset_of_direct_absorption_at_10_per_μm_eV": 5.29, "direct_absorption_at_589_nm_per_μm": 0, "efficiency_of_an_ideal_solar_cell_0.5_μm_thick_by_direct_absorption_percent": 0.0}, "ground_state": {"method": "r²SCAN+rVV10", "program": "our DFT code", "energy_above_hull_meV_per_atom": 0, "magnetic_order_without_4f_moments": "none"}, "notes_on_the_results": {"notes": ["Every transition is moved up by 0.58 eV, which makes the least direct gap 4.72 eV, as in HSE06. The band gap in HSE06 is 4.64 eV, and without phonons nothing is absorbed between the two.", "The transition across r²SCAN+rVV10's least direct gap, at Γ, is forbidden or nearly so: its Kane energy 2|p|²/m is under 0.01 eV. The first transition at that point whose mean Kane energy is 1 eV or more lies 0.55 eV higher.", "Direct absorption that is under 1 per μm, but can still matter in a thick piece, begins at the least direct gap of 4.72 eV.", "The polarisations' onsets lie close together: their spread, from where one reaches 1 per μm to where all do, is 0.01 eV.", "Up to 12 eV, the mean ε₂, smoothed by 0.1 eV, has peaks of 8.8 at 7.0 eV and 8.4 at 7.8 eV.", "Local fields would lower the index and the absorption most for light polarised perpendicular to its layers. In our tests on four layered semiconductors, that index less the one within the layers was 0.2 to 0.6 too high, so a large birefringence may be half the real one, and a small one many times too small or of the wrong sign. If p, d or f levels of I form a band edge, spin–orbit coupling mixes them, which can brighten a weak or forbidden transition, though not one that parity forbids. The 4f electrons of Pm are held in the core, so every transition from or to them is missing, and the real crystal can absorb light below these onsets.", "Spin–orbit coupling, which is left out, narrows the least direct gap by an estimated 0.33 eV, and may move the onsets by as much.", "The onsets share the error of HSE06's gap. In our tests on crystals other than halides to which it gave 4 to 6 eV, HSE06 missed 14 measured band gaps by 0.4 eV on average, nearly always too narrow, and 28 edges of absorption by as much, either way.", "The remaining notes are on the crystal's structure and ground state.", "The ground state's band edges weren't searched for again with spin–orbit coupling, so its gap with that may be too wide."]}, "run_times": {"this_property": ["Our DFT code, HSE06 single point with band energies (6 atoms, 36 k-points, bands at 5 k-points): 39 s on 16 vCPUs (Intel Xeon).", "Our DFT code, r²SCAN+rVV10 single point with independent-particle optics (6 atoms, 100 k-points, 50-point k-mesh for the optics, 72 bands, k·p interpolation between the k-points): 47 s on 4 vCPUs (Intel Xeon).", "Our DFT code, r²SCAN+rVV10 single point with independent-particle optics (6 atoms, 100 k-points, 1 k-point for the optics, 25 empty bands): 20 s on 4 vCPUs (Intel Xeon).", "Together these used 15 vCPU-minutes."]}}